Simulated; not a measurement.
{"fragment": "SiBr4", "formula": "SiBr4", "face": "NbSi₂(10-12)", "about": "Part of a network of reactions for the thermal atomic layer deposition of NbSi2 on itself. The slab was cut from the crystal at rev-vdW-DF2's lattice (a = 4.810, c = 6.607 Å), and is 7.6 Å thick, with its lowest 52% of atoms held and Si outermost. In rev-vdW-DF2 it had the lowest surface energy, by only 1 to 3%, of 24 endings of 6 low-index faces that aren't polar, each in its smallest cell, at chemical potentials midway between those of the film's equilibria with its two neighbouring solids. In rev-vdW-DF2's tests of this slab with Cl, CO and an adatom, a finer k-mesh than the energies' moved an energy of adsorption by up to 0.006 eV (0.5%), a wider cell (where the site was the same) by 0.01 eV (1.0%), and more held layers by 0.03 eV (2.5%), where the percentages are of those energies' mean size.", "method": "Plane-wave PAW DFT. rev-vdW-DF2 made the structures and vibrations, from starts that learned potentials proposed, and r²SCAN+rVV10, optB88-vdW and RPBE are single points on those structures. optB88-vdW is close kin to rev-vdW-DF2, so their agreement shows little, and RPBE has no dispersion, so it binds large fragments too weakly. A star marks what is adsorbed. Each fragment is alone in its cell on a clean face, where a film that grows is crowded and rough. Energies are electronic, with no zero-point energy unless they say so. The slab is Nb27Si60, with its lowest 45 atoms held, in a cell of 1.53 nm² by 27.5 Å, with a dipole correction. Its k-mesh is 2×2 shifted for structures and 3×3 shifted for energies, which are extrapolated from a Gaussian smearing of 0.2 eV. Each energy had a search for lower electronic states. rev-vdW-DF2's also tested for a magnet, and the other methods have spin only where it found one. Free molecules and solids were relaxed in rev-vdW-DF2 too, in cells and meshes of their own, and each method has one cutoff for them and the slab. Atoms count as bonded within 1.22 times the sum of their covalent radii plus 0.1 Å, and hollows of different stacking aren't told apart. Wavenumbers are with the slab held still, so by the reduced mass the stretch of a bond to one of its atoms is too low, by up to about half where that atom is much the lighter.", "search": "The learned potential PET-MAD relaxed 112 starts, which were made by bringing the free molecule down onto the face, so a form that lies behind a barrier isn't among them. It then tried 96 changes to the lowest. Another learned potential relaxed 144 more starts. DFT relaxed 5 of the proposed structures.", "known_errors": ["Against 9 binding energies of H, O and small molecules on Ru, Rh and Ir, derived from measurements, the mean absolute error was 0.33 eV (29% of the mean size) in rev-vdW-DF2, 0.49 (43%) in r²SCAN+rVV10, 0.33 (29%) in optB88-vdW and 0.29 (25%) in RPBE. In rev-vdW-DF2, all of them were too strong. RPBE's error is mostly that of NH₃ and two alkanes, which it binds too weakly or not at all. In rev-vdW-DF2, 7 differences between them of over 0.2 eV (0.61 on average) were 25% off, and 100% had the right sign. So rev-vdW-DF2 missed our pass mark (0.2 eV and 25%, with differences under 50% off and 85% right in sign). Trends between faces are barely tested. No measured case had a halogen, a precursor or a large ligand, or was on Mo or a compound.", "A random 75 early fragments were searched again, about three times as hard and from another seed. In rev-vdW-DF2 that found a state over 0.1 eV lower (3% of a mean formation energy) in 6 of them, by at most 0.8 eV. The larger ones among them had had about 50 to 65 starts on PET-MAD, where later ones have 112."], "adsorption_energy_eV": {"reaction": "SiBr4(g) → SiBr4*", "rev-vdW-DF2": -0.51, "r²SCAN+rVV10": -0.51, "optB88-vdW": -0.63, "RPBE": 0.27, "range": "0.90 eV, 188% of their mean size (0.12 eV without RPBE)", "signs": "differ, but only by RPBE's"}, "formation_energy_eV": {"reaction": "4 HBr(g) + SiH4(g) → SiBr4* + 4 H2(g)", "rev-vdW-DF2": -3.5, "r²SCAN+rVV10": -3.65, "optB88-vdW": -3.72, "RPBE": -2.37, "range": "1.35 eV, 41% of their mean size (0.22 eV without RPBE)", "signs": "agree"}, "desorption": {"about": "Whole, by detailed balance with an ideal gas, assuming that every collision sticks with no barrier, on 15 sites a nm². It may react sooner. The adsorbate's atoms vibrate harmonically on a rigid slab, with imaginary modes and those under 50 cm⁻¹ raised to that, which understates the entropy of what is loosely bound.", "°C": [200, 300, 400], "rev-vdW-DF2_zero_point_change_on_adsorbing_eV": 0.02, "free_energy_of_adsorption_at_10_Pa_eV": {"rev-vdW-DF2": [0.77, 1.02, 1.27], "r²SCAN+rVV10": [0.76, 1.01, 1.26], "optB88-vdW": [0.65, 0.9, 1.15]}, "log10_rate_constant_per_s": {"rev-vdW-DF2": [11.8, 12.6, 13.0], "r²SCAN+rVV10": [11.8, 12.5, 13.0], "optB88-vdW": [10.5, 11.5, 12.1], "range": [1.3, 1.1, 0.9]}, "unbound_at_this_structure_or_too_weakly_bound_for_a_rate_in": ["RPBE"]}, "in_rev-vdW-DF2": {"bonded": "no bond to the slab", "bonds_to_the_slab_Å": "none, and the nearest contact is 3.64 Å", "own_bonds_Å": {"Br1–Si2": 2.21, "Si2–Br3": 2.22, "Si2–Br4": 2.21, "Si2–Br5": 2.21}, "bader_charge_e": -0.04, "bader_charges_e": {"Br1": -0.63, "Si2": 2.48, "Br3": -0.63, "Br4": -0.64, "Br5": -0.62}, "work_function_eV": {"clean": 4.98, "with_it": 4.85}, "largest_move_of_a_slab_atom_Å": 0.03, "wavenumbers_cm-1": "7 10 13 20 23 27 82 83 125 126 126 229 452 457 473", "poses_and_their_eV_above_it_on_the_structures_mesh": [["no bond to the slab", 0.0], ["Br to 1 Nb", 0.02], ["no bond to the slab", 0.1]], "structure_Å": "Br1 0.00 0.00 3.09; Si2 1.88 -1.00 3.70; Br3 3.61 0.21 3.00; Br4 1.98 -3.00 2.76; Br5 1.96 -1.19 5.90"}, "run_times": ["a search for a fragment's poses with the learned potential PET-MAD (92 atoms): 580 s on 16 vCPUs (Intel Xeon).", "relaxations with a learned potential, and not DFT (92 atoms): 17 s on one shared H100.", "rev-vdW-DF2 relaxation of a slab, 6 runs (87 to 92 atoms): 33 to 487 s each on 16 vCPUs (AMD EPYC, Intel Xeon).", "rev-vdW-DF2 single point on a slab, with a search for lower electronic states, 3 runs (87 to 92 atoms): 26 to 355 s each on 16 vCPUs (AMD EPYC).", "r²SCAN+rVV10 single point on a slab, with a search for lower electronic states, 2 runs (87 to 92 atoms): 167 to 369 s each on 16 vCPUs (AMD EPYC, Intel Xeon).", "optB88-vdW single point on a slab, with a search for lower electronic states, 2 runs (87 to 92 atoms): 46 to 63 s each on 16 vCPUs (AMD EPYC).", "RPBE single point on a slab, with a search for lower electronic states, 2 runs (87 to 92 atoms): 36 to 49 s each on 16 vCPUs (AMD EPYC).", "rev-vdW-DF2 force constants of an adsorbate by finite differences in the DFT code (92 atoms): 419 s on 16 vCPUs (AMD EPYC)."]}